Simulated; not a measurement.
{"property": "hyperfine couplings of a paramagnetic defect, as ESR and ENDOR would see them", "host": "orthorhombic Si₂N₂O", "formula": "Si2N2O", "defect": "Co on a site of Si", "symbol": "Co_Si", "charge": -2, "spin_S": "3/2", "method": "Every coupling is calculated by DFT, and not measured, in the plane-wave PAW program VASP 6.6.1 (a patched build), with the tensors as in Szász, Hornos, Marsman and Gali (Phys. Rev. B 88, 075202). Each is under its method's name: the screened hybrid HSE06; DD-PBE0, an unscreened hybrid with a share of 1/ε∞ = 0.311 of exact exchange (with ε∞ from r²SCAN in our DFT code); the meta-GGA r²SCAN; or the GGA PBEsol. With less exact exchange a trapped carrier tends to spread further. The cell has 160 sites, on r²SCAN's lattice from our DFT code, with the Γ point alone, a cutoff of 400 eV and the PAW files Co_pv, N, O and Si_GW. The starting structure and the spin came from an earlier search over sites, shapes and spins, in r²SCAN and HSE06 in our DFT code. HSE06 relaxed it at that spin, aiming at forces under 0.05 eV/Å. Each method was then made self-consistent at that one structure and spin, from HSE06's orbitals. The contact term includes VASP's perturbative term for the core's polarisation at Co, N and O, which VASP finds with a GGA's potential in every method. It leaves out the frozen core's polarisation at Si. No zero-field splitting is given, since this method can't give one for spins on heavier atoms or on separate anions. The calculation is scalar-relativistic, with no spin–orbit coupling, and so has no g shift and no orbital term. It has no vibrations either. Nuclear spins, moments and abundances are from EasySpin's table, after Stone (IAEA INDC(NDS)-0658 and 0650).", "lab_check": "For transition-metal guests' own nuclei, the method missed its check against 28 measured couplings: HSE06's median error in a coupling's size was 39%, with 8 within 30%. DD-PBE0's was 39%, r²SCAN's 51% and PBEsol's 48%. Even the 16 d³ and d⁵ ions of V to Fe, which have little orbital moment, were all too small in size in HSE06, by 30 to 57%. The 5 d⁷ and d⁸ ions of Co, Ni and Cu, whose orbital term is left out, were all too large, by 15 to 216%. For nuclei other than transition-metal guests' own, the method passed its check against 73 measured couplings of 45 centres: HSE06's median error in a coupling's size was 7%, with 65 within 30%. DD-PBE0's was 7%, r²SCAN's 10% and PBEsol's 19%. HSE06's median error in 16 measured quadrupole couplings' sizes was 8%, and 58 of 71 centres had the point group of their source's model. Signs weren't checked, and many of the measured values were read from abstracts or from others' tables. Another 8 measured centres have no finished calculation.", "known_error": "In tests in HSE06 on a few centres, the largest coupling of the atom with the most spin changed by up to 7% in a cell twice as large (5 centres, in SiC, AlN, Si₃N₄ and HfO₂), by up to 3% with a higher cutoff and finer grids (9 centres), and by under 1% when relaxed further (10). In the first two of those tests, weaker couplings changed by up to 11% and 6%. All of those were at the Γ point. For five more centres in smaller cells of InGaZnO₄, In₂O₃ and ZnO, three of them at a mean-value point, the higher cutoff and finer grids changed none by over 4%. In narrower gaps the spin reaches further, and the errors are larger: for Se⁺ in Si, in PBEsol, 512 sites on a mesh changed the nearest Si's coupling by about 20%, and a weaker one by over a factor of two. Each PAW file was tested on a few small radicals or free ions, against all-electron X2C in PySCF in the same functional, with the coupling's operator by our own code. Each isotope below has VASP's error in a for the worst test with s-like spin, and for the worst with pure p or d spin, whose a comes from polarisation alone, where there was such a test. Those errors are percentages of the all-electron HSE06 value, and a positive one lies on the side away from zero. With p or d spin, much of r²SCAN's and PBEsol's difference from HSE06 in a is this error in the core's treatment, so b and the atoms' spins compare the functionals more fairly. The field gradients weren't tested in that way. Quadrupole couplings of B, Zn, Ga, Ge and In may be somewhat off. Searching 47 defects again, with three times the random moves, found a state that was over 0.1 eV lower at 5 of their 154 stable charges (3%), all in oxides.", "definitions": "Couplings are for H = S·A·I, with the state's whole spin S, and include the sign of the isotope's magnetic moment. The isotropic part a is the contact term. The axial part b is half of the dipolar principal value of largest size, so an axial tensor has a + 2b along its axis and a − b across it. At g = 2, 28.0 MHz splits a line by 1 mT. Vzz is the electric field gradient's principal value of largest size, and η is |Vxx − Vyy|/|Vzz|. In the methods other than HSE06, b and Vzz are from the principal values whose axes lie nearest to HSE06's. An atom's spin is the net spin, in electrons, of all the space that is nearer to it than to any other atom, so a vacancy's is shared among its neighbours. The parts by angular momentum are those within its PAW sphere, which misses much of a diffuse orbital and can take in some of a neighbour's. Places are in Å from the defect's middle. They and the axes are in the Cartesian frame of the primitive cell below. A small v is a vacancy.", "notes": ["Spin lies in the d shell of Co. Except in high-spin d⁵ and octahedral d³, the missing orbital term can change its couplings by up to a factor of three, or even their sign."], "structure_in_HSE06": {"in_words": "One Co lies on a 4-fold site of Si, with 1 O at 1.87 Å and 3 N at 1.95 to 1.96 Å.", "atoms_as_element_x_y_z_spin": ["Co 0.00 0.00 0.00 2.67", "O 1.73 0.55 0.45 0.08", "N -0.43 -0.23 -1.89 0.05", "N -1.27 1.25 0.80 0.06", "N -0.42 -1.75 0.79 0.05"]}, "spin_on_all_atoms_by_element": {"HSE06": {"Co": 2.67, "N": 0.19, "O": 0.09, "Si": 0.06}, "DD-PBE0": {"Co": 2.7, "N": 0.17, "O": 0.08, "Si": 0.05}, "r²SCAN": {"Co": 2.58, "N": 0.25, "O": 0.11, "Si": 0.06}, "PBEsol": {"Co": 2.45, "N": 0.32, "O": 0.14, "Si": 0.08}}, "isotopes": {"⁵⁹Co": {"I": "7/2", "γ/2π_MHz/T": 10.077, "Q_barn": 0.42, "natural_abundance_percent": 100.0, "tests_on_radicals": {"with pure d spin": {"all_electron_a_in_HSE06_MHz": -307, "VASP's_error_percent": {"HSE06": 6, "r²SCAN": 34, "PBEsol": 7}}}}, "¹⁷O": {"I": "5/2", "γ/2π_MHz/T": -5.774, "Q_barn": -0.0256, "natural_abundance_percent": 0.038, "tests_on_radicals": {"with s-like spin": {"all_electron_a_in_HSE06_MHz": -275, "VASP's_error_percent": {"HSE06": 3, "r²SCAN": 15, "PBEsol": 6}}, "with pure p spin": {"all_electron_a_in_HSE06_MHz": -58.8, "VASP's_error_percent": {"HSE06": 5, "r²SCAN": 69, "PBEsol": 19}}, "VASP's_error_in_b_in_HSE06_percent": 2}}, "¹⁴N": {"I": "1", "γ/2π_MHz/T": 3.078, "Q_barn": 0.02044, "natural_abundance_percent": 99.632, "tests_on_radicals": {"with s-like spin": {"all_electron_a_in_HSE06_MHz": 127, "VASP's_error_percent": {"HSE06": 2, "r²SCAN": 13, "PBEsol": 5}}, "with pure p spin": {"all_electron_a_in_HSE06_MHz": 26.2, "VASP's_error_percent": {"HSE06": 6, "r²SCAN": 67, "PBEsol": 22}}, "VASP's_error_in_b_in_HSE06_percent": 3}}, "²⁹Si": {"I": "1/2", "γ/2π_MHz/T": -8.465, "natural_abundance_percent": 4.6832, "tests_on_radicals": {"with s-like spin": {"all_electron_a_in_HSE06_MHz": -416, "VASP's_error_percent": {"HSE06": 1, "r²SCAN": -5, "PBEsol": 2}}, "with pure p spin": {"all_electron_a_in_HSE06_MHz": -145, "VASP's_error_percent": {"HSE06": 3, "r²SCAN": -15, "PBEsol": 8}}, "VASP's_error_in_b_in_HSE06_percent": -1}}}, "about_the_shells": "No symmetry was imposed on the runs. The approximate point group has those of the crystal's operations that keep the nearby atoms within 0.07 Å (0.2 Å in a flexible network, if its bonds match), and the main spins and their couplings within 15%, in HSE06 or on a mesh if one was run. Spins and tensors are averaged over it, since the supercell and its k-point often have less symmetry than the defect. Where they split like nuclei by more than that, the group found is too low. A shell is the nuclei of one element that lie about as far from the defect's middle and whose principal values match within about 5% of the largest, by symmetry or by chance. Its values are their mean, and its place, neighbours and axis are those of one of them. Only the defect's own atoms, those with the most spin and the most strongly coupled are given, and none that lies nearly as close to the defect's image in the next cell. The values are for one frozen structure, whose spin can be gathered on fewer atoms than ESR finds. A real centre that hops or tunnels between like distortions shows their average, and one on another of the host's sites may differ.", "approximate_point_group": "C1", "shells": [{"nucleus": "⁵⁹Co", "count": 1, "role": "the defect's own and the one with the most spin in HSE06", "place_Å": "0.00 0.00 0.00", "neighbours": "1 O at 1.87 Å and 3 N at 1.95 to 1.96 Å", "spin_on_each_atom": {"HSE06": 2.666, "DD-PBE0": 2.697, "r²SCAN": 2.58, "PBEsol": 2.454}, "spin_in_its_sphere_in_HSE06": {"s": 0.01, "p": 0.066, "d": 2.542}, "isotropic_a_MHz": {"HSE06": -129, "DD-PBE0": -136, "r²SCAN": -111, "PBEsol": -104}, "core's_part_of_a_in_HSE06_MHz": -219, "axial_b_MHz": {"HSE06": 23.4, "DD-PBE0": 22.9, "r²SCAN": 22.8, "PBEsol": 28.4}, "principal_values_in_HSE06_MHz": [-160, -145, -82.5], "axis_of_b_in_HSE06": "0.96 0.20 0.17", "quadrupole_coupling_eQVzz/h_MHz": {"HSE06": 49.0, "DD-PBE0": 48.0, "r²SCAN": 45.1, "PBEsol": 61.9}, "η_in_HSE06": 0.13}, {"nucleus": "¹⁷O", "count": 1, "place_Å": "1.73 0.55 0.45", "from_the_nearest_atom_with_the_most_spin_Å": 1.87, "neighbours": "1 Si at 1.56 Å and 1 Co at 1.87 Å", "spin_on_each_atom": {"HSE06": 0.076, "DD-PBE0": 0.069, "r²SCAN": 0.094, "PBEsol": 0.12}, "spin_in_its_sphere_in_HSE06": {"s": 0.005, "p": 0.049}, "isotropic_a_MHz": {"HSE06": -14.5, "DD-PBE0": -14.3, "r²SCAN": -17.0, "PBEsol": -14.5}, "core's_part_of_a_in_HSE06_MHz": 2.76, "axial_b_MHz": {"HSE06": -1.98, "DD-PBE0": -1.87, "r²SCAN": -2.42, "PBEsol": -2.59}, "principal_values_in_HSE06_MHz": [-18.5, -12.9, -12.2], "axis_of_b_in_HSE06": "0.86 0.39 0.33", "quadrupole_coupling_eQVzz/h_MHz": {"HSE06": -2.53, "DD-PBE0": -2.54, "r²SCAN": -2.31, "PBEsol": -2.36}, "η_in_HSE06": 0.28}, {"nucleus": "¹⁴N", "count": 1, "place_Å": "-0.42 -1.75 0.79", "from_the_nearest_atom_with_the_most_spin_Å": 1.96, "neighbours": "2 Si at 1.65 Å and 1 Co at 1.96 Å", "spin_on_each_atom": {"HSE06": 0.055, "DD-PBE0": 0.05, "r²SCAN": 0.07, "PBEsol": 0.089}, "spin_in_its_sphere_in_HSE06": {"s": 0.005, "p": 0.025}, "isotropic_a_MHz": {"HSE06": 5.08, "DD-PBE0": 4.88, "r²SCAN": 6.23, "PBEsol": 5.84}, "core's_part_of_a_in_HSE06_MHz": -0.63, "axial_b_MHz": {"HSE06": 0.84, "DD-PBE0": 0.8, "r²SCAN": 0.95, "PBEsol": 1.06}, "principal_values_in_HSE06_MHz": [6.75, 4.51, 3.97], "axis_of_b_in_HSE06": "0.16 0.91 -0.40", "quadrupole_coupling_eQVzz/h_MHz": {"HSE06": -1.26, "DD-PBE0": -1.26, "r²SCAN": -1.15, "PBEsol": -1.2}, "η_in_HSE06": 0.87}, {"nucleus": "¹⁴N", "count": 1, "place_Å": "-1.27 1.25 0.80", "from_the_nearest_atom_with_the_most_spin_Å": 1.96, "neighbours": "2 Si at 1.65 Å and 1 Co at 1.96 Å", "spin_on_each_atom": {"HSE06": 0.056, "DD-PBE0": 0.05, "r²SCAN": 0.073, "PBEsol": 0.094}, "spin_in_its_sphere_in_HSE06": {"s": 0.004, "p": 0.025}, "isotropic_a_MHz": {"HSE06": 4.59, "DD-PBE0": 4.39, "r²SCAN": 5.76, "PBEsol": 5.49}, "core's_part_of_a_in_HSE06_MHz": -0.64, "axial_b_MHz": {"HSE06": 0.77, "DD-PBE0": 0.74, "r²SCAN": 0.89, "PBEsol": 0.97}, "principal_values_in_HSE06_MHz": [6.14, 4.21, 3.42], "axis_of_b_in_HSE06": "0.66 -0.62 -0.43", "quadrupole_coupling_eQVzz/h_MHz": {"HSE06": -1.23, "DD-PBE0": -1.22, "r²SCAN": -1.15, "PBEsol": -1.17}, "η_in_HSE06": 0.94}, {"nucleus": "²⁹Si", "count": 1, "place_Å": "3.13 -0.02 0.04", "from_the_nearest_atom_with_the_most_spin_Å": 3.13, "neighbours": "1 O at 1.56 Å and 3 N at 1.74 to 1.75 Å", "spin_on_each_atom": {"HSE06": 0.008, "DD-PBE0": 0.007, "r²SCAN": 0.009, "PBEsol": 0.012}, "spin_in_its_sphere_in_HSE06": {"s": 0.002, "p": 0.003, "d": 0.003}, "isotropic_a_MHz": {"HSE06": -4.62, "DD-PBE0": -4.27, "r²SCAN": -5.19, "PBEsol": -6.73}, "axial_b_MHz": {"HSE06": -0.57, "DD-PBE0": -0.56, "r²SCAN": -0.59, "PBEsol": -0.63}, "principal_values_in_HSE06_MHz": [-5.76, -4.18, -3.91], "axis_of_b_in_HSE06": "0.94 -0.29 -0.16"}, {"nucleus": "¹⁴N", "count": 1, "place_Å": "-0.43 -0.23 -1.89", "from_the_nearest_atom_with_the_most_spin_Å": 1.95, "neighbours": "2 Si at 1.64 to 1.65 Å and 1 Co at 1.95 Å", "spin_on_each_atom": {"HSE06": 0.053, "DD-PBE0": 0.047, "r²SCAN": 0.069, "PBEsol": 0.088}, "spin_in_its_sphere_in_HSE06": {"s": 0.004, "p": 0.023}, "isotropic_a_MHz": {"HSE06": 3.68, "DD-PBE0": 3.52, "r²SCAN": 4.71, "PBEsol": 4.27}, "core's_part_of_a_in_HSE06_MHz": -0.61, "axial_b_MHz": {"HSE06": 0.81, "DD-PBE0": 0.77, "r²SCAN": 0.93, "PBEsol": 1.04}, "principal_values_in_HSE06_MHz": [5.29, 3.22, 2.54], "axis_of_b_in_HSE06": "0.19 0.11 0.98", "quadrupole_coupling_eQVzz/h_MHz": {"HSE06": 1.1, "DD-PBE0": 1.15, "r²SCAN": 0.96, "PBEsol": 0.82}, "η_in_HSE06": 0.86}, {"nucleus": "²⁹Si", "count": 1, "place_Å": "-1.37 1.00 -2.45", "from_the_nearest_atom_with_the_most_spin_Å": 2.98, "neighbours": "1 O at 1.64 Å and 3 N at 1.64 to 1.74 Å", "spin_on_each_atom": {"HSE06": 0.006, "DD-PBE0": 0.006, "r²SCAN": 0.007, "PBEsol": 0.009}, "spin_in_its_sphere_in_HSE06": {"p": 0.002, "d": 0.002}, "isotropic_a_MHz": {"HSE06": -0.94, "DD-PBE0": -0.83, "r²SCAN": -1.12, "PBEsol": -1.59}, "axial_b_MHz": {"HSE06": -0.51, "DD-PBE0": -0.52, "r²SCAN": -0.49, "PBEsol": -0.46}, "principal_values_in_HSE06_MHz": [-1.96, -0.66, -0.2], "axis_of_b_in_HSE06": "0.43 -0.35 0.83"}, {"nucleus": "²⁹Si", "count": 1, "place_Å": "-1.36 -2.85 0.00", "from_the_nearest_atom_with_the_most_spin_Å": 3.16, "neighbours": "1 O at 1.64 Å and 3 N at 1.65 to 1.75 Å", "spin_on_each_atom": {"HSE06": 0.007, "DD-PBE0": 0.006, "r²SCAN": 0.007, "PBEsol": 0.009}, "spin_in_its_sphere_in_HSE06": {"p": 0.002, "d": 0.003}, "isotropic_a_MHz": {"HSE06": -0.83, "DD-PBE0": -0.75, "r²SCAN": -0.82, "PBEsol": -0.98}, "axial_b_MHz": {"HSE06": -0.37, "DD-PBE0": -0.38, "r²SCAN": -0.35, "PBEsol": -0.35}, "principal_values_in_HSE06_MHz": [-1.57, -0.76, -0.16]}], "agreement_between_methods": {"about": "Each is against HSE06. The overlap is 1 − Σ|s − s′|/Σ(|s| + |s′|) over all atoms, and is 1 where their spins are the same. The counts and the mean are over the shells above that have a principal value of 5 MHz or more in HSE06, and the mean is of the changes' sizes, in the principal value whose axis lies nearest to that of HSE06's largest.", "DD-PBE0": {"overlap_of_the_atoms'_spins": 0.99, "shells_with_the_same_sign_of_a": "6 of 6", "same_strongest_shell": true, "mean_change_in_the_largest_principal_value_percent": 4}, "r²SCAN": {"overlap_of_the_atoms'_spins": 0.97, "shells_with_the_same_sign_of_a": "6 of 6", "same_strongest_shell": true, "mean_change_in_the_largest_principal_value_percent": 18}, "PBEsol": {"overlap_of_the_atoms'_spins": 0.93, "shells_with_the_same_sign_of_a": "6 of 6", "same_strongest_shell": true, "mean_change_in_the_largest_principal_value_percent": 19}}, "host_crystal": {"space_group": "Cmc2_1", "primitive_cell_Å": ["0.0000 0.0000 4.8559", "4.4423 2.7505 0.0000", "-4.4423 2.7505 0.0000"], "supercell_matrix": [[-2, 2, 1], [-2, -2, -1], [0, -2, 1]], "nearest_image_Å": 13.5}, "run_times": ["a rough start in PBEsol or PBEsol+U, an HSE06 relaxation, and the couplings in HSE06 and then in the three other methods, in VASP (160 atoms): 4,037 s on 16 vCPUs (AMD EPYC)."]}